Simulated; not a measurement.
{"series": "Guests making the same hops into vacancies of amorphous TaN, in which only the guest changes", "guest": "In", "host": "amorphous TaN", "what": "One In atom on a site of Ta, hopping into a vacancy of that site's element beside it. A real glass needn't diffuse by vacancies, which can close up, above all when it's warm.", "method": "Plane-wave PAW DFT in our DFT code, in neutral cells at the host's own lattice, with a Gaussian smearing of 0.1 eV and no vibrational terms. r²SCAN relaxed the atoms to about 0.025 eV/Å, and ran climbing-image elastic bands to 0.06, at the one k-point (¼, ¼, ¼) and without the program's default test that a top has only one unstable direction. Its energies are single points with a search for lower electronic states, on a shifted 2×2×2 mesh, with a smooth cutoff centred on 510 eV, and are extrapolated to no smearing. PBEsol and RPBE have the same structures, scaled to the host's volume in that functional, with no relaxation or search of their own, so a very low barrier can come out negative. They start from r²SCAN's state, or for a foreign guest from V to Ni afresh, with a moment on it.", "search": "The learned potential PET-MAD-S 1.6 tried 24 random vacancies, each with up to three of its nearest like atoms. 23 stayed open at both ends of a hop with a barrier, and each took its easiest such hop. r²SCAN ran 12 of them for the host's own atom, and these are among those that it confirmed. So they aren't a fair sample of all its sites, and probably favour that atom over a guest. A guest starts from that atom's band. The potential also relaxed three bowed paths for it, and r²SCAN ran the lowest that went another way, if that was about as low. Other neighbours' hops, and the vacancy's way back round the guest, weren't tried.", "definitions": "The substitution energy is that of exchanging a host atom for the guest, with both elements as reservoirs. It and the binding count from any lower state to which the host relaxed once its atom was put back (host_settled_by_eV). A vacancy's formation energy is against its own element too. The binding is positive where the guest makes the vacancy cheaper to form. The barrier is the path's top over its start. The activation over the host's own atom is the guest's barrier, less that atom's on the same hop and less the binding. An element's reference is its crystal, relaxed in each functional: body-centred tetragonal In; body-centred cubic Ta. A rate is (kT/h) exp(−barrier/kT), with that prefactor assumed, for a guest that is already at the start. It ignores the hop back, and so is no rate of diffusion. Neighbours lie within 0.45 Å of the sum of the two covalent radii. Charges and volumes are Bader's, and are null where the program warned of unstable basins at or beside the guest, and for Be, whose charges proved erratic. Moments are Hirshfeld's, and in a host that is otherwise no magnet a small one on the cell alone may be an artefact. atoms_near lists those within 3.6 Å of the guest, by their x, y and z from it in Å. band is at the one k-point, and gives each image's distance of the guest from its start in Å, and its energy in eV. Of the other bands, an unfinished one was usually stopped as too high, so its top is no saddle, and one to no well ends under 0.05 eV below its top. band's_warnings are the program's own codes. estimated_change_at_a_relaxed_volume_eV comes from the pressures and the bulk modulus, and isn't included in any value.", "lab_check": "This sort of host hasn't been checked. In metallic glasses, changes between guests in the main method's mean activation over the host's own atom missed those in measured activation energies of diffusion by 105% of their size.", "known_errors": "Sites differ, and one guest's barriers in one host scatter by a median 60% of their mean. A missed path leaves a barrier too high. Twice as many bowed paths from another seed moved 48 barriers by a mean of 0.000 eV (0.0% of their mean size). Going from the one k-point to the mesh moved 1309 barriers of voids and vacancies by a mean of 0.05 eV (5% of their mean size), and a 3×3×3 mesh then moved 16 voids' barriers by a mean of 0.02 eV (1% of their mean size). VASP's r²SCAN, on the same structures, differed from 23 barriers by a mean of 0.005 eV (0.5% of their mean size). The test of a top's order left 13 voids' barriers unchanged, 12 of them in metallic glasses. Three more, in trial cells of nitrides, gave no comparison, as the repeat found a lower start. No larger cell was tried.", "the_host": {"cells": "3 periodic cells with no surface, chosen from four or five for a low energy and no strong Bragg peak, though so small a cell can be partly ordered or demixed. Learned potentials quenched them from the melt (NEP89, under 1 GPa, at about 600 K/ps; PET-MAD-S 1.6 at about 300 K/ps), with springs to keep hot anions from pairing. The learned PET-MAD-S 1.6 annealed each briefly and kept whichever of 430 or more local disturbances, swaps of unlike atoms among them, lowered it, and r²SCAN relaxed it to about zero stress. Such a glass can still settle further, and a deposited film can be more porous, less pure or crystalline.", "atoms_in_a_cell": {"N": 56, "Ta": 56}, "in_r²SCAN_without_spin": {"density_g_cm3": 13.41, "one_cell's_rough_bulk_modulus_GPa": 250, "states_at_the_Fermi_level_per_eV_and_atom": 0.26, "mean_Bader_charges_e": {"N": -1.7, "Ta": 1.7}}}, "over_the_hops": {"on_Ta_sites": {"substitution_energy_eV": {"count": 4, "mean": {"r²SCAN": 3.28, "PBEsol": 3.49, "RPBE": 3.21}, "r²SCAN's_range": [2.02, 3.83], "r²SCAN's_standard_error": 0.43, "methods'_agreement_beyond_0.05_eV": {"on_each_member's_sign": {"agree": 4, "disagree": 0}, "on_each_pair's_order": {"agree": 5, "disagree": 0, "too_close_to_tell": 1}}}, "binding_to_the_vacancy_eV": null, "barrier_eV": {"count": 1, "mean": {"r²SCAN": 0.96, "PBEsol": 0.45, "RPBE": 0.91}, "methods'_agreement_beyond_0.05_eV": {"on_each_member's_sign": {"agree": 1, "disagree": 0}}}, "activation_over_the_host's_own_atom_eV": null}}, "hops": [{"hop": 1, "cell": 1, "between_sites_of": "Ta", "no_barrier": "From both sites the guest relaxed to within 1 Å of one place, so it makes no hop between them.", "no_binding": "The guest's places with and without the vacancy are 2.7 Å apart, so the difference between two sites would count as binding.", "doubts": ["At the start, the guest lies over 1 Å from its place in the hop of the host's own atom."], "substitution_energy_eV": {"r²SCAN": 3.83, "PBEsol": 4.08, "RPBE": 3.77}, "barrier_of_the_host's_own_atom_eV": {"r²SCAN": 1.26, "PBEsol": 1.33, "RPBE": 1.25}, "vacancy's_formation_energy_with_no_guest_eV": {"r²SCAN": 1.42, "PBEsol": 1.67, "RPBE": 1.04}, "in_r²SCAN": {"with_no_vacancy": {"distance_from_the_site_Å": 0.2, "neighbours": {"N": {"count": 4, "shortest_Å": 2.22, "mean_Å": 2.32}, "Ta": {"count": 9, "shortest_Å": 2.86, "mean_Å": 3.12}}, "charge_e": 0.89, "volume_Å³": 14.5, "moment_μB": 0.0}, "at_the_start": {"neighbours": {"N": {"count": 2, "shortest_Å": 2.2, "mean_Å": 2.36}, "Ta": {"count": 7, "shortest_Å": 2.88, "mean_Å": 3.25}}, "charge_e": 0.54, "volume_Å³": 21.0, "moment_μB": 0.0, "atoms_near": "N -0.94 -1.92 0.49; N 2.46 -0.02 -0.58; Ta 1.77 2.08 -0.94; N -0.60 2.60 1.25; N 1.30 -2.24 -1.43; N -1.46 -0.69 -2.50; Ta 1.05 1.56 2.33; N -0.49 0.33 3.11; Ta -2.22 -2.07 -1.10; Ta -0.44 1.06 -3.11; Ta -2.09 2.59 -0.15; N 2.37 -0.19 2.38; Ta 0.29 -3.48 -0.09; Ta 0.26 -1.79 -3.00"}}}, {"hop": 2, "cell": 2, "between_sites_of": "Ta", "no_barrier": "The guest hardly rests at its start, as its path rises by under 0.05 eV, on the band or in the single points.", "no_binding": "The pair falls from its start with hardly any barrier, so that is no resting place.", "substitution_energy_eV": {"r²SCAN": 3.8, "PBEsol": 4.11, "RPBE": 3.82}, "barrier_of_the_host's_own_atom_eV": {"r²SCAN": 1.63, "RPBE": 1.68}, "vacancy's_formation_energy_with_no_guest_eV": {"r²SCAN": 2.39, "PBEsol": 2.97, "RPBE": 1.88}, "in_r²SCAN": {"with_no_vacancy": {"distance_from_the_site_Å": 0.1, "neighbours": {"N": {"count": 5, "shortest_Å": 2.13, "mean_Å": 2.21}, "Ta": {"count": 9, "shortest_Å": 2.99, "mean_Å": 3.18}}, "charge_e": 1.59, "volume_Å³": 11.9, "moment_μB": 0.0}, "at_the_start": {"neighbours": {"N": {"count": 4, "shortest_Å": 2.03, "mean_Å": 2.19}, "Ta": {"count": 6, "shortest_Å": 3.18, "mean_Å": 3.37}}, "charge_e": 1.61, "volume_Å³": 14.5, "moment_μB": 0.0, "atoms_near": "N 1.79 -0.15 -0.94; N -1.73 1.04 0.23; N -1.04 -1.95 0.58; N 1.59 0.79 1.63; N 0.48 2.13 -2.01; N -0.68 0.35 2.95; N 2.00 -1.88 1.33; Ta -0.56 -2.84 -1.32; Ta 3.19 -0.23 0.69; Ta -1.22 3.04 0.36; N 0.44 -1.91 -2.78; Ta 0.43 2.15 2.66; Ta 1.46 -0.80 3.07; Ta 0.50 -3.19 1.45; N 0.77 3.34 0.87; Ta -1.69 -1.52 2.76"}}}, {"hop": 3, "cell": 2, "between_sites_of": "Ta", "no_barrier": "From both sites the guest relaxed to within 1 Å of one place, so it makes no hop between them.", "no_binding": "The guest's places with and without the vacancy are 2.6 Å apart, so the difference between two sites would count as binding.", "doubts": ["At the start, the guest lies over 1 Å from its place in the hop of the host's own atom."], "substitution_energy_eV": {"r²SCAN": 3.45, "PBEsol": 3.88, "RPBE": 3.33}, "barrier_of_the_host's_own_atom_eV": {"r²SCAN": 1.21, "PBEsol": 1.28, "RPBE": 1.1}, "vacancy's_formation_energy_with_no_guest_eV": {"r²SCAN": 2.35, "PBEsol": 2.76, "RPBE": 1.87}, "in_r²SCAN": {"with_no_vacancy": {"distance_from_the_site_Å": 0.4, "neighbours": {"N": {"count": 4, "shortest_Å": 2.08, "mean_Å": 2.23}, "Ta": {"count": 9, "shortest_Å": 2.71, "mean_Å": 3.17}}, "charge_e": 1.19, "volume_Å³": 13.9, "moment_μB": 0.0}, "at_the_start": {"neighbours": {"N": {"count": 4, "shortest_Å": 2.12, "mean_Å": 2.28}, "Ta": {"count": 8, "shortest_Å": 2.9, "mean_Å": 3.22}}, "charge_e": 1.24, "volume_Å³": 15.1, "moment_μB": 0.0}}}, {"hop": 4, "cell": 3, "between_sites_of": "Ta", "no_binding": "Beside the vacancy the guest led to an arrangement that is lower for the host's own atom too, and that gain would count as binding.", "doubts": ["Some of these results are doubtful; see the notes after them."], "barrier_eV": {"r²SCAN": 0.96, "PBEsol": 0.45, "RPBE": 0.91}, "end_over_start_eV": {"r²SCAN": 0.8, "PBEsol": -0.06, "RPBE": 0.6}, "substitution_energy_eV": {"r²SCAN": 2.02, "PBEsol": 1.9, "RPBE": 1.91}, "barrier_of_the_host's_own_atom_eV": {"r²SCAN": 2.21, "PBEsol": 2.28, "RPBE": 2.02}, "vacancy's_formation_energy_with_no_guest_eV": {"PBEsol": 2.16, "RPBE": 1.32}, "log10_of_the_hop's_rate_per_s": {"100 °C": {"r²SCAN": 0.0, "PBEsol": 6.8, "RPBE": 0.6, "spread": 6.8}, "400 °C": {"r²SCAN": 6.0, "PBEsol": 9.8, "RPBE": 6.3, "spread": 3.8}}, "host_settled_by_eV": {"r²SCAN": 0.25}, "in_r²SCAN": {"with_no_vacancy": {"distance_from_the_site_Å": 0.3, "neighbours": {"N": {"count": 2, "shortest_Å": 2.19, "mean_Å": 2.36}, "Ta": {"count": 10, "shortest_Å": 2.81, "mean_Å": 3.08}}, "charge_e": 0.25, "volume_Å³": 17.2, "moment_μB": 0.0}, "at_the_start": {"neighbours": {"N": {"count": 3, "shortest_Å": 2.42, "mean_Å": 2.5}, "Ta": {"count": 7, "shortest_Å": 2.91, "mean_Å": 3.11}}, "charge_e": 0.59, "volume_Å³": 18.9, "moment_μB": 0.0, "atoms_near": "N -1.65 0.56 -1.67; N 1.14 -2.22 0.21; N 0.20 -0.82 2.43; N -2.15 0.63 1.49; N 1.36 0.02 -2.54; Ta 2.64 0.81 -0.93; Ta -0.55 1.05 2.67; Ta 1.50 -1.80 -1.80; Ta -2.94 -0.09 -0.31; N 2.75 0.64 1.19; N -0.51 -2.49 -1.94; Ta -1.90 -1.41 2.20; Ta 1.72 2.42 1.38; N -0.17 2.91 1.81; N 2.03 2.78 -0.60; Ta -1.46 -0.91 -3.06"}, "at_the_top": {"neighbours": {"N": {"count": 3, "shortest_Å": 2.19, "mean_Å": 2.4}, "Ta": {"count": 6, "shortest_Å": 2.96, "mean_Å": 3.14}}, "charge_e": 0.94, "volume_Å³": 17.6, "moment_μB": 0.0, "atoms_near": "N -1.38 -0.94 -1.41; N -1.55 1.90 0.05; N 0.30 1.42 2.09; N -1.70 -1.05 1.65; N 2.38 1.29 -0.23; N 0.00 1.93 -2.08; Ta -0.12 -0.50 2.91; Ta 2.27 0.80 1.83; Ta 2.88 -0.74 -0.68; N 1.55 -1.53 -2.22; Ta -1.25 0.55 -2.83; Ta -2.66 -1.74 -0.10; Ta -0.64 3.13 1.34; N 3.00 -1.06 1.37"}, "moving_most_across_the_top": "Ta, 8.0 Å from the guest", "at_the_end": {"neighbours": {"N": {"count": 3, "shortest_Å": 2.26, "mean_Å": 2.38}, "Ta": {"count": 7, "shortest_Å": 2.86, "mean_Å": 3.19}}, "charge_e": 0.91, "volume_Å³": 17.8, "moment_μB": 0.0}, "jump_Å": 1.92, "neighbours_left_behind": 5, "other_atoms_that_moved_over_1_Å": [], "band": [[0.0, 0.0], [0.5, 0.09], [1.0, 0.14], [1.5, 0.18], [1.6, 0.41], [1.6, 0.73], [1.6, 0.87], [1.6, 0.86], [1.8, 0.78], [1.9, 0.69], [1.9, 0.63]], "moved_with_spin": false, "rise_in_the_cell's_pressure_from_start_to_top_GPa": -1.75, "estimated_change_at_a_relaxed_volume_eV": {"barrier": 0.1}}, "notes_on_the_results": {"doubts": ["The motion across the top is chiefly that of other atoms, so the barrier of the hopping atom's own step may differ."]}}], "run_times": ["r²SCAN relaxations and elastic bands in our DFT code, for a hop into a vacancy, 8 runs (111 atoms): 19 to 85 s each on one H200.", "searches for lower electronic states, and single points in r²SCAN, PBEsol and RPBE, in our DFT code, 14 runs (111 to 112 atoms): 39 to 142 s each on one H200.", "a search for paths on the learned potential PET-MAD-S 1.6, 4 runs (111 atoms): 106 to 745 s each on 4 vCPUs (AMD EPYC).", "r²SCAN relaxations in our DFT code, of a guest on the host's site, 4 runs (112 atoms): 249 to 633 s each on 8 vCPUs (AMD EPYC).", "r²SCAN relaxation of an element's crystal in our DFT code, 2 runs (1 atoms): 11 to 19 s each on 8 vCPUs (AMD EPYC).", "PBEsol relaxation of an element's crystal in our DFT code, 2 runs (1 atoms): 8 to 16 s each on 8 vCPUs (AMD EPYC).", "RPBE relaxation of an element's crystal in our DFT code, 2 runs (1 atoms): 9 to 20 s each on 8 vCPUs (AMD EPYC).", "searches for lower electronic states, and single points in r²SCAN, PBEsol and RPBE, in our DFT code, 2 runs (112 atoms): 44 s each on one H100."]}